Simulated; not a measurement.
{"formula": "SrS", "space_group": "Fm-3m", "property": "the gap in a hybrid made for molecules, with unscreened exchange at long range", "method": {"name": "a long-range corrected hybrid, starting from the crystal as relaxed in r²SCAN+rVV10", "program": "dft", "settings": {"hybrid": "CAM-B3LYP"}, "run_in": "CAM-B3LYP", "as_run": ["The DFT code calculated the crystal as relaxed in r²SCAN+rVV10, with no atom moved, in CAM-B3LYP, which has 19% exact exchange at short range and 65% at long range, with parameters fitted to molecules."], "in_general": "CAM-B3LYP (Yanai et al., 2004) and LC-ωPBE (Vydrov and Scuseria, 2006) lack a crystal's screening. Spin–orbit coupling and zero-point motion are left out. Allowing for those, in our tests CAM-B3LYP's gaps were 1 to 3 eV too wide in semiconductors and main-group oxides, and LC-ωPBE's 4 to 5, reaching 5 and 7 with partly filled d shells. CAM-B3LYP was within about 1 eV in alkali halides and alkaline-earth fluorides. The DFT code gives the levels and the moments. Our own scripts find the band edges, taking levels between the k-mesh's points from a like hybrid of shorter range."}, "notes": ["The DFT code calculated the crystal as relaxed in r²SCAN+rVV10, with no atom moved, in CAM-B3LYP, which has 19% exact exchange at short range and 65% at long range, with parameters fitted to molecules."], "values": {"band_gap_by_CAM-B3LYP_in_eV": 6.31}, "structure": {"cell": {"a": 6.017}, "sites": [["Sr", "4a", 0, 0, 0], ["S", "4b", 0.5, 0.5, 0.5]], "relaxed_in": "r²SCAN+rVV10", "starting_structure": "a measured one from the Crystallography Open Database"}, "notes_on_the_results": {"notes": ["Band gap (CAM-B3LYP): 6.31 eV, indirect, from Γ to X. The least direct gap is 6.92 eV, at X. r²SCAN+rVV10's own gap is 2.85 eV, and its least direct gap is 3.33 eV."]}, "run_times": {"this_calculation": ["CAM-B3LYP single point (2 atoms, 6×6×6 k-mesh): 4 s on 16 vCPUs (Intel Xeon)."]}}